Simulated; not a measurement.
{"formula": "Bi3O2Se3", "space_group": "I4/mmm", "property": "dielectric response", "method": {"name": "r²SCAN perturbation theory for the field, and r²SCAN+rVV10 finite displacements for the vibrations, at 0 K", "program": "dft", "known_error": "In our tests of r²SCAN on salts of Pb or Bi, without spin–orbit coupling, the static permittivity was typically 17% from the measured one and up to 68% (12 crystals), and the electronic permittivity was typically 26% too low where it was over 10 (6 crystals)."}, "notes": ["The indices and the reflectance, at normal incidence, hold well below the gap and above the vibrations, and the polarisability is by Clausius and Mossotti's relation. A single permittivity is a mean over directions, and the single index and the reflectance follow from the mean electronic permittivity. The principal indices are listed lowest first, and the birefringence is their spread.", "Tensors have x along a and y in the plane of a and b, and a Born tensor is that of the atom at its site's listed position, with a row for each direction of the field. An element's sites are numbered in the structure's order.", "The listed frequencies are harmonic, at Γ and transverse, with each degenerate set given once, and a negative one is imaginary. Stability away from Γ wasn't calculated.", "The remaining notes are on the crystal's structure and ground state.", "The ground state's two gaps alone don't show whether spin–orbit coupling has inverted the bands.", "Without spin–orbit coupling, the gap in r²SCAN+rVV10 of a compound of Pb, Bi or Po can be far wider than the real one, as it is in PbTe and Bi₂Te₃.", "With spin–orbit coupling a gap in r²SCAN+rVV10 is usually too narrow, unless the bands are inverted, so it needn't be nearer the real one than the gap without."], "caution": "Some of these results are doubtful; see the notes after them.", "values": {"static_permittivity": 116, "electronic_permittivity": 14.5, "ionic_permittivity": 102, "refractive_index": 3.81, "principal_refractive_indices": [3.112, 4.111, 4.111], "birefringence": 0.999, "reflectance_below_the_gap": 0.341, "electronic_polarisability_Å3_per_formula_unit": 35.3, "static_permittivity_tensor": [[163, 0, 0], [0, 163, 0], [0, 0, 21.9]], "electronic_permittivity_tensor": [[16.9, 0, 0], [0, 16.9, 0], [0, 0, 9.68]], "born_charges_e": [{"site": "Bi1", "mean": 5.94, "tensor": [[6.53, 0, 0], [0, 6.53, 0], [0, 0, 4.76]]}, {"site": "Bi2", "mean": 6.05, "tensor": [[7.12, 0, 0], [0, 7.12, 0], [0, 0, 3.89]]}, {"site": "Bi3", "mean": 5.59, "tensor": [[6.02, 0, 0], [0, 6.02, 0], [0, 0, 4.74]]}, {"site": "O", "mean": -3.91, "tensor": [[-3.99, 0, 0], [0, -4.03, 0], [0, 0, -3.71]]}, {"site": "Se1", "mean": -2.51, "tensor": [[-1.99, 0, 0], [0, -1.99, 0], [0, 0, -3.55]]}, {"site": "Se2", "mean": -5.38, "tensor": [[-7.35, 0, 0], [0, -7.35, 0], [0, 0, -1.45]]}, {"site": "Se3", "mean": -1.87, "tensor": [[-2.32, 0, 0], [0, -2.32, 0], [0, 0, -0.98]]}], "infrared_active_frequencies_cm-1": [16, 50, 50, 61, 69, 86, 91, 110, 144, 201, 219, 381, 426], "permittivity_that_each_adds": [41.7, 0.82, 4.32, 2.82, 19.0, 22.7, 1.23, 0.13, 0.06, 1.02, 6.92, 0.0, 0.8], "other_optical_frequencies_cm-1": [-9, 25, 42, 51, 72, 73, 85, 93, 94, 145, 220, 223, 294, 350, 352, 381, 481], "highest_polar_longitudinal_frequency_cm-1": 480}, "structure": {"cell": {"a": 4.017, "c": 44.73}, "sites": [["Bi", "4e", 0, 0, 0.0579], ["Bi", "4e", 0, 0, 0.2049], ["Bi", "4e", 0, 0, 0.3869], ["O", "8g", 0, 0.5, 0.0856], ["Se", "4e", 0, 0, 0.146], ["Se", "4e", 0, 0, 0.2825], ["Se", "4e", 0, 0, 0.4738]], "relaxed_in": "r²SCAN+rVV10", "starting_structure": "a calculated one, made by putting other elements into a structure from the Materials Project or the Crystallography Open Database and relaxing it with the learned potential PET-OMat"}, "ground_state": {"method": "r²SCAN+rVV10", "program": "dft", "energy_above_hull_meV_per_atom": 39, "magnetic_order": "none"}, "notes_on_the_results": {"notes": ["The least direct gap is only 0.60 eV in r²SCAN, whose gaps are usually too narrow, and spin–orbit coupling is left out, so the electronic permittivity and the figures that follow from it may be far off.", "Of the 102 that the ions add to the mean permittivity, 41.7 comes from the vibration at 16 cm⁻¹ (kinetic energy 74% Bi and 25% Se), 22.7 from that at 86 cm⁻¹ (75% Se and 24% Bi) and 19.0 from that at 69 cm⁻¹ (85% Se and 15% Bi).", "The lowest optical vibration's kinetic energy is 82% Bi and 15% Se, and the highest one's 94% O.", "The lowest frequency is too near zero to tell whether the crystal would distort, since for such a vibration a real one under 20 cm⁻¹ can't be told from an imaginary one.", "By site, the lowest vibration's kinetic energy is 46% Bi1 and 35% Bi3.", "Spin–orbit coupling more than halves the gap in r²SCAN+rVV10, so these values, which leave it out, may be far off.", "The structure's symmetry forbids piezoelectricity."]}, "run_times": {"this_property": ["r²SCAN+rVV10 finite-difference Γ-point phonons with their ground state, 2 runs (16 atoms): 2.9 min (121 k-points) and 14 min (484 k-points) on 16 vCPUs (AMD EPYC).", "r²SCAN DFPT permittivity and Born charges with their ground state (16 atoms, 121 k-points, 225-point k-mesh for the density and further k-points of its own for the field's response): 1.7 min on 16 vCPUs (AMD EPYC).", "Together these used 5.0 vCPU-hours."]}}